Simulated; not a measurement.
{"formula": "RbFe3(SeO4)2(OH)6", "space_group": "R-3m", "property": "effective masses", "method": {"name": "r²SCAN+U without spin–orbit coupling or phonons, as the bare bands' conductivity masses, averaged over each edge's carriers at 300 K", "program": "The DFT code and BoltzTraP2 26.3.1"}, "notes": ["A carrier's mass is the harmonic mean over directions.", "The distance to the next band is the least at one k-point, among the states within 0.1 eV of the edge.", "The masses are averaged over magnetic domains.", "A density-of-states mass is that of one band with both spins which would hold as many carriers.", "The moments are held in their order, which a real crystal may have lost at 300 K. Another order, even of nearly the same energy, can halve or double a heavy mass.", "Values are capped at 50 mₑ. A heavier mass is only rough, and the interpolation's noise can make it far too light.", "These masses can depend strongly on the U, and with the same U two codes differed by a quarter in one of our tests. Real carriers in such a crystal may hop as small polarons, which are left out.", "Coordinates of k are in the reciprocal axes of the conventional cell.", "The remaining notes are on the crystal's structure and ground state.", "In our tests on oxides, the gap in r²SCAN with a U missed measured ones by 0.5 eV on average, and was about as often too wide as too narrow.", "r²SCAN+U can choose the wrong magnetic order, or give one to a crystal that really has none."], "caution": "Some of these results are doubtful; see the notes after them.", "structure": {"cell": {"a": 7.447, "c": 17.937}, "sites": [["Rb", "3a", 0, 0, 0], ["Fe", "9d", 0.5, 0, 0.5], ["H", "18h", 0.1392, 0.8608, 0.55], ["Se", "6c", 0, 0, 0.3089], ["O", "6c", 0, 0, 0.3998], ["O", "18h", 0.1204, 0.8796, 0.7227], ["O", "18h", 0.1265, 0.8735, 0.1408]], "relaxed_in": "r²SCAN+U (U = 2.5 eV on Fe)", "starting_structure": "a measured one from the Crystallography Open Database"}, "values": {"electron_mass_mₑ": 7.2, "electron_masses_by_direction_mₑ": {"in the ab plane": 4.8, "along c": "over 50"}, "electron_density_of_states_mass_mₑ": 11, "effective_density_of_conduction_states_at_300_K_per_cm3": 9e+20, "conduction_bottom_at": "zone-boundary point k = (0.5, 0, 0.5)", "distance_to_the_next_conduction_band_of_its_spin_eV": 0.0, "distance_to_the_conduction_bottom_of_the_other_spin_eV": 0.14, "hole_mass_mₑ": 1.5, "hole_masses_by_direction_mₑ": {"in the ab plane": 0.99, "along c": 30}, "hole_density_of_states_mass_mₑ": 1.7, "effective_density_of_valence_states_at_300_K_per_cm3": 5.3e+19, "valence_top_at": "zone-boundary point k = (0, 0.5, 1)", "distance_to_the_next_valence_band_of_its_spin_eV": 0.75, "distance_to_the_valence_top_of_the_other_spin_eV": 0.51}, "ground_state": {"method": "r²SCAN+U", "program": "dft", "energy_above_hull_meV_per_atom": 0, "magnetic_order": "ferrimagnetic", "kind_of_order_is_decided_in_this_method": false}, "notes_on_the_results": {"notes": ["Electrons, whose edge lies at the zone-boundary point k = (0.5, 0, 0.5): 4.83 mₑ in the ab plane and 240 along c, with a harmonic mean of 7.17. Their density-of-states mass, that of one band with both spins which would hold as many carriers as all their valleys do, is 10.8 mₑ. At the edge's own wavevector, the next band of its spin lies 0.02 eV higher. Among the states within 0.1 eV of the edge, that vertical distance falls to zero. The other spin's edge lies about 0.14 eV higher.", "HSE06 puts the conduction bottom at zone-boundary point k = (0, 0, 1.5), so the electrons' masses may differ from these.", "The remaining notes are on the crystal's structure and ground state.", "The magnetic order is undecided, since the lowest states are too close to rank with confidence.", "The gap depends on the order: in r²SCAN+U and on the same k-points, another state, with opposed spins and no net moment, has a gap that is 0.34 eV wider.", "A non-collinear magnetic order, of which none was calculated, is likely to be lower.", "In its magnetic order, a distortion shifts atoms by up to 0.01 Å, which is averaged out in the structure that is given."], "on_the_method": {"known_error": "We have no test on magnets or on bands as narrow as its electrons', whose masses depend strongly on the functional and the U, and whose real carriers often hop as small polarons."}}, "run_times": {"this_property": ["r²SCAN+U single point with band energies, 5 runs (26 atoms, 6×6×6 k-mesh, spin-polarised): from 40 s (bands at 57 k-points) to 79 s (bands at 320 k-points) on 16 vCPUs (AMD EPYC), summing to 5.3 min.", "BoltzTraP2, band interpolation and Boltzmann transport (26 atoms, 10 bands, 569 irreducible k-points): 7 s on 4 vCPUs (AMD EPYC).", "Together these used 85 vCPU-minutes."]}}